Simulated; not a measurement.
{"title": "Selective deposition: binding and first reactions of PCl₃ [phosphorus trichloride] on bare Si₀.₅Ge₀.₅(100), with buckled dimers (p(2×2))", "notation": "A star marks what is bound to the surface.", "series": [{"series": "Selective deposition: PCl₃ [phosphorus trichloride] on each surface", "what_changes": "the surface"}, {"series": "Selective deposition: each precursor on bare Si₀.₅Ge₀.₅(100), with buckled dimers (p(2×2))", "what_changes": "the precursor"}], "method": {"slab": "The slab was cut from the bulk crystal, with 7 atomic layers and an H-capped back. The lowest 2 layers and their H are held. For this record DFT relaxed all but the 32 held atoms of the slab's 72 (Ge₂₈Si₂₈H₁₆), in a periodic cell of 11.07 by 11.07 Å at 90° (1.22 nm²) that is 27.5 Å high.", "dft": "Plane-wave PAW DFT, with a cutoff of 510 eV (around which the plane waves fade out), a 2×2 mesh of k-points shifted from Γ by 0.5 and 0.5 of a step, Gaussian smearing of 0.01 eV and a dipole correction. Each gas is one molecule in a box, at the same cutoff. Structures were converged on r²SCAN+rVV10's own forces, to 0.03 eV/Å unless a doubt says otherwise, by our optimiser, in which a learned potential only chooses the next point. Each energy is then a single point with a search for lower electronic states, magnetic ones included. The values in HSE06-D3(BJ), optB88-vdW and rev-vdW-DF2 are such single points on r²SCAN+rVV10's structures, and not those methods' own minima or saddles. ωB97M-V was run only where r²SCAN+rVV10 gives the slab a gap of over 1.2 eV in all the states concerned.", "search_for_poses": "Poses of the whole molecule were proposed by the learned potential PET-MAD-S 1.6.0 and another learned potential, from 208 starts and by brief heating. DFT relaxed 7 of the lowest. The bound state is the lowest that stayed whole, of those and of the reactions' own starts, and a lower one may exist.", "search_for_reactions": "The sorts of reaction were chosen by rule, from the molecule's groups and the face's sites. Each was searched with the potential PET-MAD (PET-MAD-S 1.6, learned from r²SCAN without spin), with D3(BJ) added, from many docked starts at a few sites of each kind and from the lowest poses, by climbing from half-made bonds and by driving them. A second search with a learned potential proposed further paths. DFT followed the likeliest paths of the likeliest sorts, going by their tops and by how firmly their products are held. A product is its own path's, and a lower one may lie at another site. No barrier was searched for between the gas, the bound state and a path's own start. A lower path, or another reaction altogether, may exist.", "states": "All of these are r²SCAN+rVV10's, unless a key names another method. An atom's number is its place in the cell, and a bonded neighbour is any atom within about 1.3 times the sum of the covalent radii, which at a saddle can be a mere contact. Energies count from the surface before the step, with any arriving gas far away. An imaginary wavenumber is from DFT's curvature along a direction that the optimiser's model gave, so its size is a lower limit. Bader's charges are left out where their basins were doubtful, and on a slab with covalent bonds between like atoms, where their signs can mislead. Löwdin's are on another scale, and are too positive by the electrons that their orbitals miss, as their mean shows. A slab's gap and edges are those of the whole thin slab at its k-points, surface states and underside included, so they aren't the material's own. Those points omit Γ, so they can overstate even the slab's gap, and serve only to compare states. Where a molecule has no bound empty level, its LUMO is a state of its box. The dipole is the whole cell's, and is positive where its positive end is on top. Positions are those of the molecule and the atoms that hold it, with the vacuum along +z."}, "known_errors": ["This method's transition states missed our check against measurements: r²SCAN+rVV10 put 18 of 19, mostly of small molecules on silicon and metals, lower against the gas than experiments do, and was off by 0.38 eV on average (76% of their mean size, or 3.7 decades in a rate at 250 °C), and rev-vdW-DF2 by 0.30 eV (59%). A second check judged r²SCAN+rVV10's mean errors by pass marks that we fixed beforehand. Its measurements are mostly of small molecules, and its desorptions mostly of weakly bound ones, near 200 K. The 55 free-energy barriers to desorption from metals were 22% off, mostly too high, which passes, but is no better than guessing one value for all (rev-vdW-DF2 was 30% off, mostly too low, and misses). Without Au and Ag r²SCAN+rVV10's error is 32%, which would miss. The 31 on bare oxides and graphite were 18% off, which passes (rev-vdW-DF2 was 29% off, and misses). The 20 prefactors of desorption were 1.5 decades off, mostly too high, which only just passes, but is no better than guessing one value for all. The 16 free-energy barriers to a first reaction on metals were 26% off, mostly too low, which misses (rev-vdW-DF2 was 26% off, mostly too low, and misses). The 14 free-energy barriers to a layer's decomposition on metals were 51% off, mostly too high, which misses, and is no better than guessing one value for all (rev-vdW-DF2 was 50% off, and misses). The worst was four times too high, in a perfect layer that left its fragments no free site, and 3 more layers gave no value. The 10 chances that a precursor reacts at a collision were 4.2 decades off, too high in 8, which misses, and is no better than guessing one value for all (rev-vdW-DF2 was 4.0 decades off, too high in 8, and misses). About half of those references are our estimates from the dose that saturates a face, whereas the calculation is for its best site. The 12 chances that H₂ or CH₄ reacts at a collision with a metal were 1.6 decades off, too high in 12, which passes (rev-vdW-DF2 was 1.0 decades off, too high in 10, and passes). The 43 full layers' densities were 27% off, which misses. On metals the outcome was right for 42 of 43 molecules that react on heating, and 18 of 27 that leave whole, which misses. Another 5 of its slowest cases hadn't ended. No rate was checked for a precursor of Mo, Ru or Hf, on a native oxide, or for any precursor on a layer.", "In r²SCAN+rVV10, 39 bound states moved by 0.02 eV on average (1% of the binding), and by 0.2 eV at most. The tops of 34 fastest reactions moved by 0.11 eV (11% of the barrier): four were lower by 0.1 to 0.5 eV, and three were higher, the worst by 0.8 and 1.2 eV. Once a slower reaction's top fell by 0.5 eV, which made it the fastest. Both searches share their potentials and their rules for sites, so they can miss the same path.", "Outside the rates, energies are electronic ones, extrapolated to no smearing, with no zero-point, thermal or entropy terms and no spin–orbit coupling. They hold for this slab and coverage, and the slab's size wasn't varied for this case.", "The face is one ideal slab, without steps, defects or impurities other than any that its description names, and it carries one such molecule in each cell.", "These are calculated steps on ideal slabs, and no forecast of whether or where a film grows, even where the methods agree. A rule that we built on such steps called 22 of 50 published cases of selective deposition rightly (44%), where always saying “no selectivity” gets 25."], "doubts": ["The alloy is one random arrangement, with each layer half Ge and every dimer Si–Ge, whereas Ge gathers at a real face."], "binding": {"value": {"quantity": "adsorption energy, which is negative where it binds. With its sign turned it's the barrier to desorption, if none lies in the way of adsorption", "eV": {"r²SCAN+rVV10": -1.12, "HSE06-D3(BJ)": -1.28, "optB88-vdW": -0.93, "rev-vdW-DF2": -0.87}, "agreement": "The slab's 4 methods with dispersion agree on the sign, and span 0.41 eV, or 37% of r²SCAN+rVV10's value."}, "relaxed_poses_above_the_lowest_in_r²SCAN+rVV10_eV": "0.00 (it reacted), 0.01 (it reacted), 0.29 (it reacted), 1.52, 1.54, 1.54, 2.07. These are the relaxations' own energies, before any search for a lower magnetic state.", "held_by": "1 bond between its P and the face's Si", "shortest_distances_Å": {"its P to the face's Si": 2.28}, "states": {"the surface alone": {"bonded_neighbours_Å": {"Si49": "Si42 2.34, Ge41 2.36, Ge52 2.46", "Ge54": "Si55 2.46, Si43 2.49, Ge46 2.51"}, "loewdin_charges_e": {"Si49": 0.26, "Ge54": -0.13, "mean of all atoms": 0.04}, "gap_eV": {"r²SCAN+rVV10": 0.57, "HSE06-D3(BJ)": 0.92}, "band_edges_from_the_vacuum_eV": {"r²SCAN+rVV10": {"highest_filled": -5.3, "lowest_empty": -4.73}, "HSE06-D3(BJ)": {"highest_filled": -5.44, "lowest_empty": -4.52}}, "dipole_e_Å": -0.2}, "the free molecule": {"bonded_neighbours_Å": {"P73": "Cl75 2.06, Cl76 2.06, Cl74 2.06", "Cl74": "P73 2.06"}, "loewdin_charges_e": {"P73": 0.76, "Cl74": -0.16, "mean of all atoms": 0.07}, "homo_lumo_gap_eV": {"r²SCAN+rVV10": 5.21, "HSE06-D3(BJ)": 6.04}}, "the bound molecule": {"bonded_neighbours_Å": {"Si49": "P73 2.28, Si42 2.38, Ge41 2.43, Ge52 2.51", "Ge54": "Si55 2.44, Si43 2.48, Ge46 2.51", "P73": "Cl76 2.02, Cl75 2.02, Cl74 2.02, Si49 2.28", "Cl74": "P73 2.02"}, "loewdin_charges_e": {"Si49": 0.1, "Ge54": -0.18, "P73": 0.96, "Cl74": -0.09, "mean of all atoms": 0.04}, "gap_eV": {"r²SCAN+rVV10": 0.64, "HSE06-D3(BJ)": 1.01}, "dipole_e_Å": 0.11}}, "vibrations": {"method": "r²SCAN+rVV10, harmonic, with imaginary wavenumbers written as negative", "moving_atoms": "Cl3PSi", "zero_point_energy_less_the_reactants_eV": 0.04, "wavenumbers_per_cm": [525, 514, 504, 350, 326, 304, 225, 194, 187, 106, 95, 78, 56, 36, 20]}, "positions_Å": "Ge41 4.13 3.98 14.01; Si42 7.06 6.90 13.88; Si43 4.05 9.74 13.86; Ge46 1.44 7.09 14.02; Si49 6.20 4.92 14.87; Ge52 7.96 3.25 15.55; Ge54 2.33 8.94 15.46; Si55 0.62 10.44 14.57; P73 5.67 5.49 17.01; Cl74 4.30 6.97 17.13; Cl75 7.19 6.10 18.20; Cl76 4.85 3.96 18.05"}, "notes_on_the_binding": ["HSE06-D3(BJ)'s values are less sure, since the program warned of the surface alone and the bound molecule (dispersion reference change)."], "reactions": [{"sort": "scission of its P–Cl bond", "equation": "PCl₃ → PCl₂* + Cl*", "reacting_bonds": {"where_the_path's_search_began": "with the molecule's P brought to a Ge atom bonded to three Si, and its Cl to a Si atom bonded to three Ge, across the bond between those", "bonds_to_form": ["P73–Ge50", "Cl74–Si53"], "bonds_to_break": ["P73–Cl74"], "bonds_free_to_break_or_stay": ["Ge50–Si53"]}, "outcome": "No barrier was found along this path. DFT followed it downhill to the reacted state. It starts 0.18 eV below the reactants apart, with the gas's nearest atom 4.1 Å from one of the surface's. That took a rough scan of the bonds' lengths out of a shallow minimum, which rose by no more than 0.02 eV.", "values": [{"quantity": "reaction energy with all the products on the surface, from the reactants apart", "eV": {"r²SCAN+rVV10": -2.87, "HSE06-D3(BJ)": -3.05, "optB88-vdW": -2.66, "rev-vdW-DF2": -2.51}, "agreement": "The slab's 4 methods with dispersion agree on the sign, and span 0.54 eV, or 19% of r²SCAN+rVV10's value."}], "notes": ["HSE06-D3(BJ)'s values are less sure, since the program warned of the surface before the step and the path's end (dispersion reference change)."], "states": [{"state": "the path's start", "is": "no minimum, but the point from which DFT's free relaxation began, as the potential's search placed it", "energy_eV": -0.18, "lengths_Å": {"P73–Ge50": 4.14, "Cl74–Si53": 4.3, "P73–Cl74": 2.06, "Ge50–Si53": 2.45}}, {"state": "the path's end", "is": "a minimum", "energy_eV": -2.87, "lengths_Å": {"P73–Ge50": 2.37, "Cl74–Si53": 2.08, "P73–Cl74": 3.94, "Ge50–Si53": 2.45}, "bonded_neighbours_Å": {"Ge50": "P73 2.37, Si47 2.41, Si42 2.41, Si53 2.45", "Si53": "Cl74 2.08, Ge46 2.39, Ge45 2.40, Ge50 2.45", "P73": "Cl76 2.07, Cl75 2.08, Ge50 2.37", "Cl74": "Si53 2.08"}, "loewdin_charges_e": {"Ge50": 0.0, "Si53": 0.43, "P73": 0.49, "Cl74": -0.23, "mean of all atoms": 0.04}, "gap_eV": {"r²SCAN+rVV10": 0.68, "HSE06-D3(BJ)": 1.05}, "dipole_e_Å": -0.29}], "positions_Å": {"the path's end": "Si42 6.96 6.81 13.77; Ge45 9.59 4.16 13.88; Ge46 12.44 7.06 13.98; Si47 9.73 9.60 13.92; Ge50 8.81 7.68 15.04; Si53 10.59 6.00 15.06; P73 8.07 8.17 17.23; Cl74 10.99 5.52 17.05; Cl75 6.58 9.52 16.71; Cl76 6.97 6.44 17.53"}}], "rates": {"about": "Rates are by transition-state theory, from each named method's energies on r²SCAN+rVV10's structures, with a value for each temperature. The spread is the range of the methods' logarithms. rev-vdW-DF2 and optB88-vdW are close kin, so their agreement shows little. Gases are ideal, with their translation, rigid rotation, symmetry number and spin. Calculated vibrations are r²SCAN+rVV10's harmonic ones, of the whole molecule and of the surface's light atoms that it engages. A small imaginary one counts as real, and any under 50 cm⁻¹ is raised to that. Every site is taken to cover 0.2 nm², to match the calculated one, to ignore its neighbours and to trap each molecule that strikes it while it's empty. Desorption follows from that by detailed balance. “At once” marks a constant over kT/h, about 10¹³ s⁻¹, where this theory fails and no spread is given. A reaction's rate is how fast an unreacted site is converted for good, if that were its only reaction. A product can fall back until its by-product leaves, or until a further step uses it up, which is assumed to take a second. Only the time that a site spends unreacted is counted, so a rate can exceed that step's. A reaction with no barrier, whose product lies below the bound molecule, is taken straight from the gas, with no wait as that molecule, so its rate is an upper limit. The rate includes the wait for a molecule, so it can't exceed the collisions, and methods that all reach that limit may still differ on the barrier. Tunnelling, other conformers and a weakly bound molecule's free gliding are left out, so the spread isn't the whole error. These are single steps on an ideal face, and not rates of growth.", "celsius": [150, 250, 350, 450], "gas_pressure_Pa": 10, "log10_collisions_with_a_site_per_second": [4.3, 4.3, 4.3, 4.2], "the_whole_molecule": {"vibrations": "calculated", "entropy_of_adsorption_J_per_mol_K_at_250_C_and_1_bar": -169, "desorption": {"log10_prefactor_per_second_at_250_C": 16.9, "arrhenius_activation_energy_eV_at_250_C": {"r²SCAN+rVV10": 1.0, "rev-vdW-DF2": 0.75, "optB88-vdW": 0.81, "HSE06-D3(BJ)": 1.16}, "log10_rate_constant_per_second": {"r²SCAN+rVV10": [5.0, 7.3, 8.8, 9.9], "rev-vdW-DF2": [7.9, 9.6, 10.8, 11.6], "optB88-vdW": [7.2, 9.1, 10.3, 11.2], "HSE06-D3(BJ)": [3.1, 5.7, 7.5, 8.8], "spread": [4.8, 3.9, 3.3, 2.8]}}, "log10_share_of_sites_taken_if_it_did_not_react": {"r²SCAN+rVV10": [-0.7, -3.0, -4.6, -5.7], "rev-vdW-DF2": [-3.6, -5.3, -6.5, -7.4], "optB88-vdW": [-2.8, -4.8, -6.0, -7.0], "HSE06-D3(BJ)": [0.0, -1.5, -3.3, -4.6], "spread": [3.6, 3.8, 3.2, 2.8]}}, "reactions": [{"equation": "PCl₃ → PCl₂* + Cl*", "note": "No barrier was found on the path to its product, so its rate is an upper limit.", "vibrations": "calculated", "log10_chance_that_a_colliding_molecule_reacts_before_it_leaves": {"r²SCAN+rVV10": [0.0, 0.0, 0.0, 0.0], "rev-vdW-DF2": [0.0, 0.0, 0.0, -0.2], "optB88-vdW": [0.0, 0.0, 0.0, 0.0], "HSE06-D3(BJ)": [0.0, 0.0, 0.0, 0.0], "spread": [0.0, 0.0, 0.0, 0.2]}, "log10_rate_per_site_per_second": {"r²SCAN+rVV10": [4.3, 4.3, 4.3, 4.2], "rev-vdW-DF2": [4.3, 4.3, 4.3, 4.1], "optB88-vdW": [4.3, 4.3, 4.3, 4.2], "HSE06-D3(BJ)": [4.3, 4.3, 4.3, 4.2], "spread": [0.0, 0.0, 0.0, 0.1]}}]}, "run_times": ["placing of the adsorbate's starts, by geometry alone: 3 s on 4 vCPUs (AMD EPYC).", "relaxations with a learned potential, and not DFT, 2 runs (76 atoms): 3 to 20 s each on one shared H100.", "anneals by molecular dynamics, and relaxations with a learned potential, and not DFT, 2 runs (76 atoms): 22 to 90 s each on one shared H100.", "search for poses with the learned potential PET-MAD-S 1.6.0 and D3 (76 atoms): 376 s on 16 vCPUs (Intel Xeon).", "r²SCAN+rVV10 relaxation, with the learned potential PET-MAD choosing the steps, 10 runs (72 to 76 atoms): 37 to 264 s each on 16 vCPUs (AMD EPYC, Intel Xeon).", "r²SCAN+rVV10 single point, with a search for lower electronic states, 6 runs (72 to 76 atoms): 126 to 192 s each on 16 vCPUs (AMD EPYC, Intel Xeon).", "r²SCAN+rVV10 relaxation of a molecule in the DFT code, with the learned potential PET-MAD choosing the steps (4 atoms): 43 s on 8 vCPUs (Intel Xeon).", "r²SCAN+rVV10 single point of a molecule in the DFT code, with a search for lower electronic states (4 atoms): 17 s on 8 vCPUs (AMD EPYC).", "search for the step's paths with the learned potential PET-MAD and D3(BJ) (76 atoms): 2,208 s on 16 vCPUs (AMD EPYC).", "first guesses at the step's saddles with the learned potential PET-MAD and D3(BJ) (76 atoms): 216 s on 16 vCPUs (Intel Xeon).", "searches for saddles and their ends with a learned potential, and not DFT, 3 runs (76 atoms): 27 to 204 s each on one shared H100.", "turning groups about their bonds, with no energies: 4 s on 4 vCPUs (AMD EPYC).", "checks of the proposed structures with the learned potential PET-MAD and D3(BJ) (76 atoms): 85 s on 8 vCPUs (AMD EPYC).", "r²SCAN+rVV10 search for saddles and their ends in the DFT code, with the learned potential PET-MAD choosing the steps (76 atoms): 2,736 s on 32 vCPUs (Intel Xeon).", "rev-vdW-DF2 single point of a molecule in the DFT code, with a search for lower electronic states (4 atoms): 14 s on 8 vCPUs (AMD EPYC).", "optB88-vdW single point of a molecule in the DFT code, with a search for lower electronic states (4 atoms): 14 s on 8 vCPUs (AMD EPYC).", "HSE06-D3(BJ) single point of a molecule in the DFT code, with a search for lower electronic states (4 atoms): 15 s on 8 vCPUs (AMD EPYC).", "rev-vdW-DF2 single point, with a search for lower electronic states, 3 runs (72 to 76 atoms): 91 to 133 s each on 16 vCPUs (AMD EPYC).", "optB88-vdW single point, with a search for lower electronic states, 3 runs (72 to 76 atoms): 96 to 144 s each on 16 vCPUs (AMD EPYC, Intel Xeon).", "HSE06-D3(BJ) single point, with a search for lower electronic states, 3 runs (72 to 76 atoms): 432 to 1,214 s each on 16 vCPUs (AMD EPYC, Intel Xeon).", "r²SCAN+rVV10 force constants by finite differences in the DFT code, 4 runs (72 to 76 atoms): 76 to 574 s each on 16 vCPUs (AMD EPYC, Intel Xeon).", "r²SCAN+rVV10 force constants by finite differences in the DFT code (4 atoms): 127 s on 8 vCPUs (Intel Xeon)."]}